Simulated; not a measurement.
{"formula": "Cd2VO3(PO4)", "space_group": "Cm", "property": "electric field gradients and quadrupole couplings", "method": {"name": "r²SCAN", "program": "dft", "known_error": "In our tests on 74 crystals, 83 quadrupole couplings of various elements lay typically 10% from the measured ones, and within 25% four times in five, though small ones can be far off."}, "notes": ["The gradients are for atoms at rest. Vzz is the tensor's principal value of largest size. A coupling is the size of eQVzz/h, for the isotope's tabulated quadrupole moment Q (Stone, IAEA, INDC(NDS)-0833, 2021). A site's number counts its element's sites in the structure's order.", "The remaining notes are on the crystal's structure and ground state.", "In our tests on thirteen oxides of pentavalent V, the gap in r²SCAN was from 13% narrower than the measured one to 30% wider, and more often wider."], "caution": "Some of these results are doubtful; see the notes after them.", "structure": {"cell": {"a": 6.972, "b": 8.948, "c": 4.786, "beta": 102.44}, "sites": [["Cd", "4b", 0, 0.1944, 0], ["V", "2a", 0.2915, 0, 0.5864], ["P", "2a", 0.7305, 0, 0.4067], ["O", "2a", 0.133, 0, 0.2675], ["O", "2a", 0.5301, 0, 0.5077], ["O", "2a", 0.8914, 0, 0.6802], ["O", "4b", 0.2354, 0.3579, 0.2287], ["O", "4b", 0.2667, 0.1553, 0.7759]], "relaxed_in": "r²SCAN", "starting_structure": "a calculated one from the Open Quantum Materials Database"}, "values": {"sites": {"Cd": {"Vzz_1e21_V_per_m2": 6.55, "asymmetry": 0.82}, "V": {"Vzz_1e21_V_per_m2": 5.09, "asymmetry": 0.37, "Vzz_axis": "along a (towards a neighbouring O)", "isotope": "51V", "quadrupole_coupling_size_MHz": 6.4, "highest_NQR_line_MHz": 1.35}, "P": {"Vzz_1e21_V_per_m2": 4.16, "asymmetry": 0.15}, "O1": {"Vzz_1e21_V_per_m2": -2.58, "asymmetry": 0.84, "isotope": "17O", "quadrupole_coupling_size_MHz": 1.6, "highest_NQR_line_MHz": 0.434}, "O2": {"Vzz_1e21_V_per_m2": 10.4, "asymmetry": 0.08, "isotope": "17O", "quadrupole_coupling_size_MHz": 6.43, "highest_NQR_line_MHz": 1.93}, "O3": {"Vzz_1e21_V_per_m2": 9.12, "asymmetry": 0.45, "isotope": "17O", "quadrupole_coupling_size_MHz": 5.65, "highest_NQR_line_MHz": 1.63}, "O4": {"Vzz_1e21_V_per_m2": 9.14, "asymmetry": 0.7, "isotope": "17O", "quadrupole_coupling_size_MHz": 5.66, "highest_NQR_line_MHz": 1.57}, "O5": {"Vzz_1e21_V_per_m2": -4.48, "asymmetry": 0.44, "isotope": "17O", "quadrupole_coupling_size_MHz": 2.78, "highest_NQR_line_MHz": 0.804}}}, "ground_state": {"method": "r²SCAN", "program": "dft", "energy_above_hull_meV_per_atom": 0, "magnetic_order": "none"}, "notes_on_the_results": {"notes": ["By Löwdin's projections, V's d orbitals hold 3.25 electrons, and dxy + dx²−y² − (dxz + dyz)/2 − dz² is +0.19, with z along the axis of Vzz. These counts move charge from anions to cations, so they compare only between sites with like neighbours, and to about 0.03 electron. A positive imbalance makes Vzz more positive, but uneven p orbitals, which aren't counted, often outweigh it.", "Where the asymmetry is near 1, Vzz's sign and axis say little."]}, "run_times": {"this_property": ["r²SCAN single point with electric field gradients (11 atoms, 288 k-points): 32 s on 4 vCPUs (Intel Xeon).", "r²SCAN single point (11 atoms, 288 k-points): 43 s on 4 vCPUs (Intel Xeon).", "Together these used 5.0 vCPU-minutes."]}}